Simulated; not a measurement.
{"formula": "Mg7Ni2In2", "space_group": "Immm", "property": "optical response and colour of a metal", "method": {"name": "r²SCAN", "program": "dft", "known_error": "In our tests on 21 metals, its reflectance near 633 nm missed the measured one by 4 percentage points in the median, but by 19 to 28 in copper, TiN and AuAl₂, and in an earlier test by 38 in VN."}, "notes": ["The spectrum is that of independent particles, without local fields or spin–orbit coupling. The free electrons' damping isn't calculated, but taken as 0.1 eV. The transitions between bands are smeared by 0.1 eV, and their lifetimes, which would smooth peaks and dips, are left out.", "A reflectance is a flat surface's at normal incidence, and the colour is that of its mirror reflection in daylight. They and ε are means over polarisations. The film is free-standing and has that mean ε, and the sunlight is AM1.5G. The sphere is far smaller than the wavelength, and a value for a range is a mean over photon energy.", "The lowest plasmon is taken as the first energy at which ε₁ rises through zero with an ε₂ under 2, or under 5 if that zero is sharp. The strongest peak of energy loss can lie far higher. Over 8 eV ε₁ often grazes zero, so the plasmon can be many eV wide, and another zero could have counted. Its energy hasn't been tested against measurement."], "structure": {"cell": {"a": 4.528, "b": 8.779, "c": 10.636}, "sites": [["Mg", "2a", 0, 0, 0], ["Mg", "4j", 0.5, 0, 0.1517], ["Mg", "8l", 0, 0.2721, 0.1429], ["Ni", "4h", 0, 0.2597, 0.5], ["In", "4i", 0, 0, 0.3562]], "relaxed_in": "r²SCAN", "starting_structure": "a calculated one from the Alexandria database"}, "values": {"unscreened_plasma_energy_of_free_electrons_eV": 5.66, "least_unscreened_plasma_energy_over_polarisations_eV": 5.3, "polarisation_of_plasmon_and_onset": "along a", "lowest_plasmon_eV": 11.94, "interband_onset_eV": null, "reflectance_percent": {"450 nm": 72, "550 nm": 67, "633 nm": 65, "650 nm": 63}, "permittivity_at_633_nm": {"ε1": -6.5, "ε2": 31}, "interband_ε2": {"0.5 eV": 72, "0.75 eV": 44, "1 eV": 29, "1.25 eV": 24, "1.5 eV": 24, "2 eV": 30, "3 eV": 12, "5 eV": 2.6}, "plasmonic_quality_−ε1/ε2_at_633_nm": 0.21, "colour_CIELAB": {"L*": 86, "a*": -1, "b*": -4, "C*": 4}, "sunlight_absorbed_by_an_opaque_piece_percent": 31, "daylight_through_a_10_nm_film_percent": 14, "width_of_hyperbolic_range_eV": 0.0, "absorption_of_a_small_sphere_in_water_um2_per_um3": {"400 to 700 nm": 10, "700 to 1350 nm": 5.0}, "mean_interband_ε2_from_800_to_2500_nm": 35}, "ground_state": {"method": "r²SCAN", "program": "dft", "energy_above_hull_meV_per_atom": 60, "magnetic_order": "none"}, "notes_on_the_results": {"notes": ["The free electrons' plasma energy is 5.66 eV (6.0 along a, 5.7 along b and 5.3 along c). The plasmon is given for light polarised along a, where the crystal conducts best. That polarisation's ε₁ first rises through zero at 1.51 eV, but with an ε₂ of 14 that is too damped to count as a plasmon. The lowest zero that is sharp, or has little loss, is the plasmon at 11.94 eV.", "Up to 8 eV, the mean ε₂ of the transitions between bands has a local peak of 31 at 2.0 eV. For light polarised along a, the ε₂ of the transitions between bands is already over 1 at 0.3 eV, the lowest energy that is looked at, so no onset is given. A clear window, in which it stays under 1 just above the plasmon, is looked for only where the plasmon lies under 5 eV.", "At 633 nm, by axis, ε is 0.37 + 31i along a, −6.6 + 30i along b and −13 + 33i along c. Depending on the polarisation, it reflects 60% along a, 64% along b and 69% along c, a contrast of 9 points.", "Between 0.5 and 5 eV, a small sphere of it in water absorbs with its most prominent peak at 1.45 eV, where its cross-section for each volume is 7.4 μm² per μm³ and ε is −2.8 + 13i for the polarisation that absorbs most. By 5 eV that cross-section has risen further, to 155. The sphere's plasmon needs ε₁ near −3.5 and a small ε₂.", "From 1.51 eV to 1.96 eV, ε₁ is negative for one polarisation and positive for another. But to count as hyperbolic it has to be larger in size than ε₂ in both, and no such range is 0.05 eV wide. Within that stretch it comes nearest at 1.81 eV, where ε is 6.6 + 27i along a, −2.3 + 27i along b and −9.0 + 36i along c."]}, "run_times": {"this_property": ["r²SCAN single point with independent-particle optics (11 atoms, 288 k-points, 72-point k-mesh for the optics, 140 bands, k·p interpolation between the k-points): 1.9 min on 4 vCPUs (AMD EPYC)."]}}